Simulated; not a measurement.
{"formula": "TiV4Ga", "space_group": "Cmmm", "property": "magnetic ordering temperature, exchange couplings and magnons", "method": {"name": "r²SCAN linear response, with a classical Monte Carlo", "program": "The DFT code and UppASD 6.0.2"}, "notes": ["The spins are turned slightly, with all the electrons free to relax, and the energy is mapped on E = −Σ J e·e over pairs of unit vectors, so a positive J favours parallel spins.", "The model leaves out anisotropy, which can hold a collinear order against a small gain.", "The Curie–Weiss temperature is much rougher than an ordering temperature, and can have the wrong sign where couplings compete.", "A coupling's neighbours are the number of such pairs that an atom of its first site has, on average.", "An element's sites are numbered as they come in the structure.", "The remaining notes are on the crystal's structure and ground state.", "r²SCAN can give a metal moments that are too large, or that the real one lacks, and can choose the wrong order."], "caution": "Some of these results are doubtful; see the notes after them.", "structure": {"cell": {"a": 4.419, "b": 9.009, "c": 4.378}, "sites": [["Ti", "2a", 0, 0, 0], ["V", "4i", 0, 0.3199, 0], ["V", "4j", 0, 0.1776, 0.5], ["Ga", "2c", 0.5, 0, 0.5]], "relaxed_in": "r²SCAN", "starting_structure": "a calculated one from the Alexandria database"}, "values": {"neel_temperature_K": null, "mean_field_temperature_K": null, "curie_weiss_temperature_K": -1360, "model_keeps_the_order": false, "magnon_bandwidth_meV": null, "mean_spins_with_what_they_induce_μB": {"V1": 1.47, "V2": 1.19}, "chief_couplings": [{"pair": "V1–V2", "distance_Å": 2.54, "neighbours": 2, "spins": "opposed", "J_meV": -52.7}, {"pair": "V1–V2", "distance_Å": 3.11, "neighbours": 4, "spins": "parallel", "J_meV": -22.0}, {"pair": "V1–V1", "distance_Å": 2.54, "neighbours": 2, "spins": "opposed", "J_meV": -95.6}, {"pair": "V1–V1", "distance_Å": 3.24, "neighbours": 1, "spins": "opposed", "J_meV": -31.3}, {"pair": "V2–V2", "distance_Å": 2.57, "neighbours": 2, "spins": "opposed", "J_meV": -11.9}, {"pair": "V2–V2", "distance_Å": 3.2, "neighbours": 1, "spins": "opposed", "J_meV": -23.2}]}, "ground_state": {"method": "r²SCAN", "program": "dft", "energy_above_hull_meV_per_atom": 73, "magnetic_order": "antiferromagnetic"}, "notes_on_the_results": {"notes": ["The state that began with all its spins parallel has lost its moments, and lies 35 meV per spin above this order in r²SCAN, which is far less than parallel spins do in the model. So its spins don't follow the model, and none of these values can be relied on.", "In this calculation it is a metal.", "All of one atom's couplings add up to: V1 +268, V2 +73.2 meV. In such a sum each counts as positive where it favours this order. The model fades them out between 12 and 24 Å, and each sum is of the faded ones, though the chief couplings are given whole. In the model, parallel spins lie 254 meV per spin above this order, with the structure held.", "Cooled in UppASD, the model ends in a spiral or canted state, 7.8 meV per spin below this order. That gain is 8.4% of the cooled state's energy. In that state the V1–V1 pairs at 2.54 Å that are opposed in this order have a mean cosine of −0.56, and the V1–V2 pairs at 3.11 Å that are parallel in this order have a mean cosine of −0.14.", "In a classical Monte Carlo (UppASD) the cooled state orders at 518 K, against 1020 K in mean field. Since that state isn't the collinear order that was calculated, neither of its temperatures is given as a value. Couplings from small turns may not hold so far from the calculated order, so they suggest only that turning some spins would lower it. Pairs with the small moments of V2 carry 68% of the couplings. Such moments change their size as they turn, which the model leaves out, so the temperatures are rough.", "The response is on a k-mesh of 1,188 points, with a smearing of 0.1 eV.", "A metal's distant couplings converge slowly. In our test on 142 metals of up to 16 atoms, by the force theorem, a k-mesh 1.5 times as fine, with the couplings faded out by 36 Å, changed the mean-field temperature by a median 1%. It changed those stiffnesses and magnon speeds that we would give as values by a median 3%, and one in ten by over 14%, and it reversed the order's stability against small turns in 9 of the metals."]}, "run_times": {"this_property": ["r²SCAN single point (6 atoms, 162 k-points, spin-polarised, light settings): 8 s on 4 vCPUs (AMD EPYC).", "r²SCAN single point with exchange couplings (6 atoms, 1,188 k-points, spin-polarised): 24 min on 8 vCPUs (Intel Xeon).", "UppASD, classical Heisenberg Monte Carlo temperature scan with the model's ground state (4 spins and 5,308 couplings per cell, supercells of some thousands of spins): 12 min on 4 vCPUs (AMD EPYC).", "Together these used 4.1 vCPU-hours."]}}